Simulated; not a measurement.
{"formula": "Sc2ZrZn8", "space_group": "Immm", "property": "Bader charges", "method": {"name": "r²SCAN, with Bader's analysis of the density", "program": "our DFT code", "known_error": "In our tests on over 100 crystals, our DFT code's and VASP's mean charges of an element differed by 0.01 e in the median, and by about 0.3 e at most, in perchlorates, where our DFT code's match a calculation with all the electrons."}, "notes": ["Sites are numbered by element in the order of the structure's list, and are given only where an element's atoms differ by 0.05 e or more.", "A Bader charge is not an oxidation state: in a salt it's usually smaller, and in an alloy it also counts how the atoms share the space.", "Our own script averages the atoms' charges, and gives any maximum of the density on a bond between two like atoms of a non-metal or metalloid to those atoms.", "Electrons between the atoms, as in an electride, count as an atom's unless the density has a maximum there."], "structure": {"cell": {"a": 4.626, "b": 5.563, "c": 13.91}, "sites": [["Sc", "4i", 0, 0, 0.3121], ["Zr", "2b", 0, 0.5, 0.5], ["Zn", "4f", 0.2528, 0.5, 0], ["Zn", "4j", 0.5, 0, 0.2014], ["Zn", "8l", 0, 0.2278, 0.1251]], "relaxed_in": "r²SCAN", "starting_structure": "a calculated one from the Alexandria database"}, "values": {"mean_charges_e": {"Sc": 1.47, "Zr": 1.4, "Zn": -0.54}, "charges_of_unlike_sites_e": {"Zn1": -0.53, "Zn2": -0.73, "Zn3": -0.45}, "mean_basin_volumes_Å3": {"Sc": 11.4, "Zr": 16.9, "Zn": 17.4}}, "ground_state": {"method": "r²SCAN", "program": "our DFT code", "energy_above_hull_meV_per_atom": 64, "magnetic_order": "none"}, "run_times": {"this_property": ["Our DFT code, r²SCAN single point with Bader charges (11 atoms, 480 k-points): 38 s on 4 vCPUs (AMD EPYC)."]}}